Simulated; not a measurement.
{"formula": "Li11TiP5", "space_group": "Cm", "property": "spin–orbit splittings at the band edges", "method": {"name": "r²SCAN with spin–orbit coupling", "program": "dft", "known_error": "In our tests on 11 semiconductors with no atom heavier than tellurium, r²SCAN's split-off energies were typically 5% under the measured ones (in Carrier and Wei, arXiv:cond-mat/0403409), while its gaps are usually too narrow, and its spin splittings have had only one test against measurement (Sakano et al., arXiv:1205.3005)."}, "notes": ["The bands, and so the gap, were made self-consistent with spin–orbit coupling, with no atom moved.", "Coordinates of k are in the reciprocal axes of the conventional cell."], "caution": "The crystal's structure or ground state is in some doubt; see the notes after the results.", "values": {"r²SCAN_gap_without_the_coupling_eV": 0.79, "r²SCAN_gap_with_the_coupling_eV": 0.78, "valence_top_at": "zone-boundary point k = (1, 0, −0.5)", "conduction_bottom_at": "near k = (0.54, 0.37, 0)", "valence_spin_splitting_meV": 0, "valence_spin_splitting_coefficient_α_eV_Å": "under 0.05", "conduction_spin_splitting_meV": 24}, "structure": {"cell": {"a": 13.988, "b": 4.126, "c": 10.346, "beta": 119.06}, "sites": [["Li", "2a", 0, 0, 0], ["Li", "2a", -0.0893, 0, 0.7033], ["Li", "2a", -0.0008, 0, 0.4964], ["Li", "2a", 0.1759, 0, 0.2843], ["Li", "2a", 0.2196, 0, 0.5909], ["Li", "2a", 0.1721, 0, 0.7935], ["Li", "2a", 0.3975, 0, 0.5388], ["Li", "2a", 0.395, 0, 0.0768], ["Li", "2a", 0.574, 0, 0.3827], ["Li", "2a", 0.5832, 0, 0.8774], ["Li", "2a", 0.7909, 0, 0.8238], ["Ti", "2a", 0.7953, 0, 0.1964], ["P", "2a", 0.2041, 0, 0.0605], ["P", "2a", 0.3933, 0, 0.8317], ["P", "2a", 0.5983, 0, 0.641], ["P", "2a", 0.7862, 0, 0.4192], ["P", "2a", 0.974, 0, 0.2347]], "relaxed_in": "r²SCAN", "starting_structure": "a calculated one from the Materials Project"}, "ground_state": {"method": "r²SCAN", "program": "dft", "energy_above_hull_meV_per_atom": 19, "magnetic_order": "none"}, "notes_on_the_results": {"notes": ["Without the coupling, neither edge is a threefold level that lies clear of the other bands, so no split-off energy is given.", "Spins at the valence edge: the band's two branches lie within 1 meV of each other. Near the zone-boundary point k = (1, 0, −0.5) they have no splitting that is linear in k, or one with a coefficient under 0.05 eV Å. The fit gives about 0.019, which is too small to be resolved here.", "Spins at the conduction edge: the band's two branches lie 24 meV apart. The edge lies 0.192 Å⁻¹ from the zone-boundary point k = (0.5, 0.5, 0), where time reversal makes them meet, and 143 meV lower than the band there. That is more than the splitting, so the edge has been moved by something else, and no linear coefficient describes it. Close to that point the band's branches part by 2αk, with α of 0.23 eV Å roughly along [0 1 0] and next to nothing across it, which doesn't count as the edge's.", "The remaining notes are on the crystal's structure and ground state.", "The crystal's relaxation moved far from the starting structure.", "At its size, the gap in r²SCAN is typically 20 to 40% too narrow, by our tests, and can be under half the real one."]}, "run_times": {"this_property": ["r²SCAN+SOC single point with band energies (17 atoms, 81 k-points, with a search for the band edges over many further k-points): 45 s on 16 vCPUs (Intel Xeon)."]}}